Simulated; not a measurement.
{"formula": "MoTe2", "space_group": "R3m", "property": "large polarons", "method": {"name": "r²SCAN+rVV10, by Fröhlich's model and Feynman's solution of it, from the band masses, the Born charges and the vibrations at Γ, with the response to a field in r²SCAN", "program": "dft", "known_error": "In our tests on six simple semiconductors and halides, the electrons' coupling lay within 20% of the value that follows from measurements in five (listed by Devreese, arXiv:cond-mat/0004497) and was half of it in CuCl (whose measured phonon we took from memory), and holes, edges of d or f bands and compounds of Pb, Bi or Po weren't tested."}, "notes": ["Spin–orbit coupling is left out. Where the edge is made of the p, d or f levels of Te, it can change a mass severalfold, and the other values change with the mass.", "Masses are in electron masses, at the polar phonons' energy from each band edge, and α is the Fröhlich coupling. The model leaves out short-range forces, which can trap a carrier whatever its α.", "Here k is in the reciprocal vectors of the cell that is given.", "The remaining notes are on the crystal's structure and ground state.", "Without spin–orbit coupling, a narrow gap in r²SCAN+rVV10 of a compound of Sb, Te, Hg or Tl can be too wide as well as too narrow."], "caution": "Some of these results are doubtful; see the notes after them.", "structure": {"cell": {"a": 3.546, "c": 21.336}, "sites": [["Mo", "3a", 0, 0, 0], ["Te", "3a", 0, 0, 0.2494], ["Te", "3a", 0, 0, 0.4174]], "relaxed_in": "r²SCAN+rVV10", "starting_structure": "a calculated one from the Alexandria database"}, "values": {"electron_frohlich_coupling": 0.065, "electron_polaron_binding_meV": 2.0, "electron_polaron_mass_m_e": 0.56, "hole_frohlich_coupling": 0.101, "hole_polaron_binding_meV": 3.1, "hole_polaron_mass_m_e": 1.4, "mean_longitudinal_polar_phonon_meV": 31}, "ground_state": {"method": "r²SCAN+rVV10", "program": "dft", "energy_above_hull_meV_per_atom": 0, "magnetic_order": "none"}, "notes_on_the_results": {"notes": ["ε∞ is 15.49 and ε₀ is 16.6, and 1/ε∞ − 1/ε₀, as a mean over directions, is 0.00409. The longitudinal polar modes that screen most lie between 30 and 36 meV.", "Electrons, at a point near k = (0.2, 0.2, 0): the conductivity mass is 0.56, and α uses ⟨√m⟩² = 0.57. Summed over the polar modes, α is 0.06, and with a mean phonon of 31 meV the length √(ħ/2mω) is 14.6 Å. The polaron is bound by 2.0 meV, and its mass is 0.56. Another valley at a point near k = (0.34, 0.33, 0.5), 0.07 eV further from the gap, is left out.", "Holes, at the zone-boundary point k = (0, 0, 1.5): the conductivity mass is 1.4, and α uses ⟨√m⟩² = 1.4. Summed over the polar modes, α is 0.10, and with a mean phonon of 31 meV the length √(ħ/2mω) is 9.4 Å. The polaron is bound by 3.1 meV, and its mass is 1.4.", "With so narrow a calculated gap, ε∞ and a light band's mass can be far off, and the polarons' values with them."]}, "run_times": {"this_property": ["r²SCAN+rVV10 finite-difference Γ-point phonons with their ground state (3 atoms, 338 k-points): 15 s on 16 vCPUs (AMD EPYC).", "r²SCAN DFPT permittivity and Born charges with their ground state (3 atoms, 338 k-points, further k-points of its own for the field's response): 20 s on 4 vCPUs (AMD EPYC).", "r²SCAN+rVV10 single point with band energies, 6 runs (3 atoms, 338 k-points): from 3 s (bands at 1 k-point) to 9 s (bands at 197 k-points) on 4 vCPUs (AMD EPYC), summing to 33 s.", "Together these used 7.5 vCPU-minutes."]}}